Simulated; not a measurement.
{"formula": "BaAlBO4", "space_group": "Cm", "property": "relaxed structure and formation energy", "method": {"name": "r²SCAN", "program": "dft", "known_error": "On oxides and halides in our tests, it missed measured formation enthalpies by 0.07 eV per atom and volumes by 1% on average. Its competing phases and elements may have used any of our builds. Put on one zero, their energies agreed within 0.13 meV per atom in nine of ten, but about one magnetic run in fifty ended in another state."}, "notes": ["A learned potential took the relaxation's first steps, and DFT finished it. No distortion of lower symmetry was looked for, except any that an order of spins or orbitals brings, so the crystal may be unstable against one.", "The hull is built from a list of measured and predicted phases of these elements, in the same method. Most of those were relaxed by a learned potential and then loosely by DFT, which in a few left the potential's cell as it was.", "A label such as O1 counts that element's sites, in the structure's order.", "The formation energy is relative to bcc Ba, fcc Al, α-rhombohedral B and O₂ molecules.", "Our list of phases has no other structure of this formula, so none was compared.", "The gap in r²SCAN is typically 20 to 30% too narrow, by our tests."], "caution": "Some of these results are doubtful; see the notes after them.", "structure": {"cell": {"a": 8.806, "b": 5.204, "c": 5.036, "beta": 124.73}, "sites": [["Ba", "2a", 0, 0, 0], ["Al", "2a", 0.4825, 0, 0.4853], ["B", "2a", 0.7306, 0, 0.2335], ["O", "2a", 0.5665, 0, 0.2445], ["O", "2a", 0.6664, 0, 0.8917], ["O", "4b", 0.3439, 0.2695, 0.3984]], "relaxed_in": "r²SCAN", "before_relaxation": {"source": "a calculated one, made by putting other elements into a structure from the Materials Project or the Crystallography Open Database and relaxing it with the learned potential PET-OMat", "space_group": "Cm", "cell": {"a": 8.882, "b": 5.254, "c": 5.079, "beta": 124.69}, "sites": [["Ba", "2a", 0, 0, 0], ["Al", "2a", 0.4829, 0, 0.4869], ["B", "2a", 0.731, 0, 0.235], ["O", "2a", 0.5665, 0, 0.2451], ["O", "2a", 0.6672, 0, 0.8932], ["O", "4b", 0.3441, 0.2695, 0.4001]]}}, "values": {"formation_energy_eV_per_atom": -3.088, "energy_above_hull_meV_per_atom": 26, "cohesive_energy_eV_per_atom": 6.4, "band_gap_eV": 4.93, "gap_is_direct": false, "least_direct_gap_eV": 4.98, "density_g_per_cm3": 4.19, "volume_Å3_per_atom": 13.55, "magnetic_order": "none", "dimensions_of_bonding": 3, "is_polar": true, "nearest_neighbours_Å": {"B–O": 1.47, "Al–O": 1.74, "Ba–O": 2.66}, "neighbours": {"Ba": "11 O at 2.66 to 3.24 Å [1 more O at 3.54 Å]", "Al": "4 O at 1.74 Å [AlO₄ tetrahedron]", "B": "4 O (1 at 1.47 and 3 at 1.48 Å)", "O1": "1 B at 1.48 Å, 1 Al at 1.74 Å (B–O–Al 147°) and 2 Ba at 2.79 Å", "O2": "1 B at 1.47 Å, 1 Al at 1.74 Å (B–O–Al 149°) and 3 Ba (1 at 2.66 and 2 at 3.18 Å)", "O3": "1 B at 1.48 Å, 1 Al at 1.74 Å (B–O–Al 161°) and 3 Ba (1 at 2.79, 1 at 2.87 and 1 at 3.24 Å)"}, "shortest_distances_of_other_pairs_Å": {"Ba–B": 3.09, "Ba–Al": 3.49}, "lowest_mixture_of_other_formulas": [{"formula": "BaAl2O4", "space_group": "P6_3", "share_of_atoms": 0.5, "formation_energy_eV_per_atom": -3.326, "structure_is_from": "the Materials Project"}, {"formula": "BaB2O4", "space_group": "P2_1/c", "share_of_atoms": 0.5, "formation_energy_eV_per_atom": -2.903, "structure_is_from": "our own calculations"}], "energy_above_that_mixture_meV_per_atom": 26}, "notes_on_the_results": {"notes": ["In a separate calculation of its elastic constants at 0 K, a strain lowered the structure's energy, so it came out mechanically unstable. These values are for it undistorted.", "Through its 11 O, Ba shares faces with 3 B, edges with 8 Ba, 5 Al and 1 B, and corners with 4 Ba and 1 Al. Through its 4 O, Al shares edges with 5 Ba, and corners with 1 Ba and 4 B. Through its 4 O, B shares faces with 3 Ba, an edge with 1 Ba, and corners with 4 Al.", "The BaB₂O₄ in the mixture lies 8 meV per atom below a measured form, which is in space group R3c (COD 2015570).", "No moments survive from a start with parallel spins.", "The band gap is indirect, from the zone-boundary point k = (0, 0, 0.5) to Γ. The least direct gap lies at Γ. Here k is in the reciprocal axes of the conventional cell."]}, "run_times": {"relaxation_and_ground_state": ["r²SCAN single point (7 atoms, 105 k-points, spin-polarised): 8 s on 4 vCPUs (Intel Xeon 6975P-C).", "r²SCAN single point (7 atoms, 384 k-points): 3 s on one H100 GPU.", "r²SCAN relaxation (7 atoms, 105 k-points, 5 steps): 9 s on 4 vCPUs (Intel Xeon Platinum 8488C).", "r²SCAN single point with band energies, 2 runs (7 atoms, 105 k-points): 4 s (bands at 10 k-points) and 17 s (bands at 151 k-points) on 4 vCPUs (Intel Xeon).", "Together these used 2.5 vCPU-minutes and 3 s of an H100."]}}